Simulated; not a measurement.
{"material": "amorphous B₄₇Al₃₃Si₂₀ oxynitride with 45% N", "nominal_atomic_percent": {"Al": 14.31, "B": 20.38, "N": 25.49, "O": 31.15, "Si": 8.67}, "how_its_cells_were_made": "The learned potential PET-MAD-S 1.6 cooled 6 melts of about 99 atoms (starting temperature 3400 to 4200 K) at 93 to 120 K/ps, with its pressure corrected to DFT's, to 45% of their starting temperature, and then to 300 K in a few ps. VASP, in r²SCAN+rVV10 without spin, then relaxed each glass's atoms and volume at 0 K. Springs kept the hot anions from pairing. So fast a quench leaves more disorder than a real glass has, and the composition may really crystallise or unmix.", "caution": "Some of these results are doubtful; see the notes after them.", "cell": "Number 3 of 6. One cell's values scatter about the glass's.", "atoms_in_the_cell": {"Al": 14, "B": 21, "N": 25, "O": 31, "Si": 8}, "structure": {"method": "A learned potential's quench, last relaxed in r²SCAN+rVV10 by our DFT code.", "cubic_cell_side_angstrom": 10.259, "positions_angstrom": {"Al": [[6.02, 0.73, 6.58], [3.49, 1.6, 7.92], [3.36, 5.49, 1.21], [10.25, 4.38, 7.85], [4.19, 6.12, 3.93], [4.11, 4.64, 9.16], [2.45, 7.92, 0.61], [8.88, 1.59, 0.41], [0.21, 2.56, 2.77], [2.88, 0.5, 0.82], [1.98, 6.56, 5.97], [2.0, 3.11, 9.57], [7.7, 3.35, 6.34], [0.69, 5.79, 2.84]], "B": [[2.01, 4.22, 4.38], [6.65, 9.95, 2.86], [1.04, 10.09, 2.35], [2.77, 8.58, 4.72], [6.72, 3.48, 0.23], [3.64, 2.6, 5.27], [10.12, 9.58, 7.0], [8.02, 6.07, 7.81], [2.34, 3.91, 6.8], [5.13, 8.35, 5.37], [6.98, 8.14, 7.04], [10.19, 8.36, 9.32], [5.21, 0.74, 2.3], [8.6, 4.2, 1.57], [5.63, 3.77, 4.62], [8.16, 10.01, 5.89], [8.62, 6.26, 3.11], [8.91, 9.79, 2.54], [0.83, 0.9, 8.87], [3.94, 0.19, 5.4], [10.0, 1.85, 6.94]], "N": [[4.78, 5.62, 2.33], [10.22, 9.48, 3.05], [7.56, 0.93, 5.47], [3.53, 6.45, 9.85], [7.42, 7.32, 8.12], [1.17, 4.04, 3.3], [6.96, 3.41, 4.67], [9.43, 9.33, 5.71], [0.4, 0.71, 7.35], [3.06, 3.48, 7.98], [6.21, 7.53, 5.98], [6.47, 1.14, 2.96], [9.45, 3.05, 6.79], [5.57, 3.7, 9.6], [5.1, 0.85, 8.57], [2.44, 3.35, 5.49], [5.1, 9.72, 5.64], [6.67, 6.84, 0.49], [2.21, 1.22, 9.32], [9.69, 6.85, 3.81], [7.39, 2.26, 9.99], [3.97, 1.49, 6.11], [1.5, 7.99, 4.94], [7.22, 4.29, 1.31], [3.98, 7.73, 4.74]], "O": [[9.43, 3.09, 1.34], [9.06, 8.19, 10.07], [5.25, 5.11, 5.16], [9.11, 2.1, 3.71], [4.8, 8.43, 8.24], [7.27, 5.15, 6.9], [2.66, 7.29, 7.35], [1.21, 1.2, 2.1], [2.08, 9.39, 1.74], [1.17, 8.22, 9.8], [3.02, 3.99, 0.38], [6.65, 9.35, 9.81], [9.2, 5.67, 8.2], [9.26, 5.31, 2.15], [4.52, 3.04, 4.29], [0.44, 3.63, 9.29], [5.42, 9.57, 2.37], [1.39, 5.01, 6.87], [2.57, 5.54, 4.53], [3.81, 9.34, 0.09], [7.77, 9.21, 3.15], [7.28, 6.28, 3.13], [8.7, 0.35, 1.53], [10.09, 8.65, 7.95], [10.08, 0.83, 9.69], [2.85, 9.98, 4.71], [1.99, 6.51, 1.81], [4.19, 1.32, 1.67], [7.32, 9.51, 7.02], [6.53, 2.44, 7.31], [4.79, 5.82, 7.68]], "Si": [[7.55, 1.89, 4.05], [5.87, 5.95, 6.45], [5.12, 9.56, 9.37], [7.47, 7.88, 9.82], [10.2, 8.41, 4.42], [6.4, 5.84, 1.74], [3.86, 7.12, 8.36], [6.13, 2.24, 8.91]]}}, "density": {"method": "The volume that VASP's r²SCAN+rVV10 gave after the learned potential's quench.", "known_error": "It was 4% from the measured density (root mean square) in 45 oxide glasses and dense films.", "g_per_cm3": 2.58}, "thermal_conductivity": {"method": "Calculated by the harmonic theory of Allen and Feldman, in r²SCAN+rVV10 without spin, by our plane-wave PAW DFT code. That relaxed the cell's atoms again at its volume, to 0.003 eV/Å, and found its force constants by perturbation theory, at 500 eV and Γ. They were interpolated to 4×4×4 wavevectors, with the long-ranged forces of the Born charges. A mode's diffusivity sums its couplings to the others by the heat flux, and we gave that sum's delta function a Gaussian's standard deviation of 1.9 meV, which is four spacings of the lower half of the modes. The modes have Bose–Einstein statistics, and the structure is frozen at every temperature. Anharmonicity, the long free paths of sound waves, any electrons' heat and a film's interfaces are left out.", "known_error": "It usually reads low, and it failed its check on films. For about 55 bulk oxide glasses at room temperature, it gave a median 0.8 of the measured value, and 0.65 to 1.1 for eight in ten. About a quarter of those were measured as diffusivities, which we multiplied by our own heat capacities. For 19 oxide and nitride films the median was 0.8 too, but that range was 0.5 to 1.6, and it predicted the changes between one laboratory's films no better than assuming none. In–Zn and In–Ga–Zn oxides read 0.45 to 0.75, and no oxide of Hf or Zr could be checked. Other temperatures are nearly unchecked, and the cold values can be much lower still, as Si₃N₄'s was at 100 K.", "at_300_k_w_per_m_k": 1.08, "along_x_y_and_z_at_300_k_w_per_m_k": [1.2, 1.14, 0.893], "by_temperature_w_per_m_k": {"100 K": 0.445, "150 K": 0.676, "200 K": 0.85, "250 K": 0.979, "300 K": 1.08, "400 K": 1.21, "500 K": 1.29, "600 K": 1.34}}, "dielectric_response": {"method": "Perturbation theory in r²SCAN+rVV10 by our DFT code, on a shifted 2×2×2 mesh, with the ions' part from the harmonic modes at Γ. One soft mode can dominate that part in a cell.", "known_error": "These weren't themselves checked against measurements. In 356 oxide cells both constants were a median 2% above those of a method in VASP, whose static constant erred by about 25% against measured oxides. That one was 1.6 to 1.8 times too high for five of nine films with much La or Zr, and only 0.4 to 0.6 of the four highest measured constants, those of Nb₂O₅, SrTa₂O₆, LaLuO₃ and a bismuth borate.", "electronic_dielectric_constant": 3.08, "static_dielectric_constant": 6.61, "mean_born_charges_e": {"Al": 2.8, "B": 2.06, "N": -2.1, "O": -1.8, "Si": 3.24}}, "notes_on_the_results": {"caution": ["In this cell, as last relaxed in r²SCAN+rVV10 by our DFT code, boron has only two neighbours within 2 Å at 1 of 21 sites. The learned potential's fast quench often leaves such atoms, which a real glass needn't have. In r²SCAN+rVV10, cells with them typically have a harmonic mode at 1,800 to 2,100 cm⁻¹, which cells without them lack."]}, "run_times": ["r²SCAN+rVV10 relaxation, perturbation theory with a field and Allen–Feldman sums in our DFT code (99 atoms): 294 s on 16 vCPUs (AMD EPYC)."]}